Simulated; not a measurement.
{"formula": "GaAs", "space_group": "F-43m", "property": "the electronic and static permittivities, Born charges and optical vibrations at Γ", "method": {"name": "the dielectric response, starting from the crystal as relaxed in HSE06", "program": "our DFT code", "run_in": "HSE06", "as_run": ["Our DFT code calculated the response to a field and the vibrations at Γ by perturbation theory in HSE06, for the relaxed crystal."], "by_quantity": ["birefringence: HSE06, of the electrons alone, at long wavelengths; in size", "refractive index: HSE06, of the electrons alone, at long wavelengths"], "in_general": "Perturbation theory gives the electronic permittivity and, except in most magnets, the Born charges. Where it can't take the ground state's functional, another stands in. Harmonic vibrations give the ions' part. Against measurements, r²SCAN's electronic permittivity was typically 5% off (HSE06's 2%), at worst 31% high or 66% low, and the top frequency 3%. Across 120 crystals, r²SCAN's static permittivity was typically 4% off below 20, and 21% above. Our DFT code gives the electrons' response and force constants. A repeat uses VASP. Our own scripts take slopes where runs give only forces or Berry phases, impose symmetry and sum rules, find the modes, and apply Gonze and Lee's formulas."}, "notes": ["Our DFT code calculated the response to a field and the vibrations at Γ by perturbation theory in HSE06, for the relaxed crystal."], "values": {"electronic_permittivity": 10.94, "static_permittivity": 12.9, "refractive_index": 3.307, "birefringence": 0, "lowest_optical_vibration_at_Γ_in_cm⁻¹": 268, "highest_vibration_at_Γ_without_the_longitudinal_shift_in_cm⁻¹": 268, "highest_vibration_at_Γ_with_the_longitudinal_shift_in_cm⁻¹": 291}, "structure": {"cell": {"a": 5.681}, "sites": [["Ga", "4a", 0, 0, 0], ["As", "4c", 0.25, 0.25, 0.25]], "relaxed_in": "HSE06", "starting_structure": "a measured one from the Crystallography Open Database"}, "notes_on_the_results": {"notes": ["Electronic permittivity ε∞, with the ions held: 10.94. Well below the gap and above the vibrations, the mean gives a refractive index of 3.307.", "Born charges in e, as means over directions: Ga +2.18, As −2.18.", "Static permittivity, with the ions free and the cell held: 12.9. The ions' part comes from the vibration at 268 cm⁻¹, whose kinetic energy is 52% Ga and 48% As.", "Optical vibrations at Γ, without the longitudinal shift, in cm⁻¹: 268* (×3). Those marked * are infrared-active. With the field that a long polar wave brings, the highest frequency in any direction is 291 cm⁻¹."]}, "run_times": {"this_calculation": ["Our DFT code, HSE06 DFPT Γ-point phonons with their ground state (2 atoms, 8×8×8 k-mesh): 57 s on 16 vCPUs (Intel Xeon).", "Our DFT code, HSE06 single point (2 atoms, 6×6×6 k-mesh): 5 s on 16 vCPUs (Intel Xeon).", "Our DFT code, HSE06 DFPT permittivity and Born charges with their ground state (2 atoms, 6×6×6 k-mesh, 8×8×8 non-uniform k-mesh for the field's response in a reduced basis, 3×3×3 k-mesh for the exact exchange in that response): 36 s on 16 vCPUs (Intel Xeon).", "Together these used 26 vCPU-minutes."]}}